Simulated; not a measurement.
{"formula": "TaMo3BeB3", "space_group": "Amm2", "property": "Bader charges", "method": {"name": "r²SCAN, with Bader's analysis of the density", "program": "our DFT code", "known_error": "In our tests on over 100 crystals, our DFT code's and VASP's mean charges of an element differed by 0.01 e in the median, and by about 0.3 e at most, in perchlorates, where our DFT code's match a calculation with all the electrons."}, "notes": ["Sites are numbered by element in the order of the structure's list, and are given only where an element's atoms differ by 0.05 e or more.", "A Bader charge is not an oxidation state: in a salt it's usually smaller, and in an alloy it also counts how the atoms share the space.", "Our own script averages the atoms' charges, and gives any maximum of the density on a bond between two like atoms of a non-metal or metalloid to those atoms.", "Electrons between the atoms, as in an electride, count as an atom's unless the density has a maximum there.", "The values leave out spin–orbit coupling."], "structure": {"cell": {"a": 6.3, "b": 3.193, "c": 8.575}, "sites": [["Ta", "2a", 0, 0, 0], ["Mo", "2b", 0.5, 0, 0.0043], ["Mo", "4c", 0.245, 0, 0.2952], ["Be", "2b", 0.5, 0, 0.7148], ["B", "2a", 0, 0, 0.7083], ["B", "4c", 0.2478, 0, 0.5867]], "relaxed_in": "r²SCAN", "starting_structure": "a calculated one, made by putting other elements into a structure from the Materials Project or the Crystallography Open Database and relaxing it with the learned potential PET-OMat"}, "values": {"mean_charges_e": {"Ta": 1.36, "Mo": 0.35, "Be": 1.22, "B": -1.21}, "charges_of_unlike_sites_e": {"Mo1": 0.45, "Mo2": 0.3, "B1": -0.88, "B2": -1.38}, "mean_basin_volumes_Å3": {"Ta": 11.9, "Mo": 14.2, "Be": 2.8, "B": 9.6}}, "ground_state": {"method": "r²SCAN", "program": "our DFT code", "energy_above_hull_meV_per_atom": 0, "magnetic_order": "none"}, "run_times": {"this_property": ["Our DFT code, r²SCAN single point with Bader charges (8 atoms, 1,024 k-points): 20 s on 4 vCPUs (AMD EPYC)."]}}